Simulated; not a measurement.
{"formula": "TlNdMo2O8", "space_group": "P4/nnc", "property": "elastic stiffness", "method": {"name": "r²SCAN, from the stresses under strains of about 1% with the atoms relaxed, at 0 K", "program": "our DFT code", "known_error": "In our tests of r²SCAN on semiconductors and insulators without moments, the bulk modulus was typically 6% from the measured one (167 crystals), and the shear modulus 4%, mostly too high (57)."}, "notes": ["The constants are the independent ones, in Voigt's notation, with x along a and y in the plane of a and b.", "The first three moduli are a polycrystal's, as Hill's means of Reuss's and Voigt's bounds, and they give the sound speeds and the Debye temperature. The hydrostatic bulk modulus is a single crystal's, in the limit of zero pressure. The minimum conductivity is Cahill's estimate of what vibrations alone would carry in the same solid fully disordered, at high temperature, and isn't the crystal's.", "An elastically stable crystal can still have unstable vibrations.", "With 4f held in the core, any softening from those electrons' order or their response to a strain is left out. In our tests on 19 such crystals of trivalent lanthanides, eight of them elements, the bulk modulus was typically 4% from the measured one.", "The values leave out spin–orbit coupling.", "The remaining notes are on the crystal's structure and ground state.", "Nd is calculated as trivalent, with its 4f electrons held in the core, so their moment and levels are left out. Its PAW file is pslibrary's, regenerated with an added f projector that was set by agreement with VASP.", "The gap in r²SCAN is usually too narrow, but the 4f levels that are left out, above all Pr's and Tb's, can really lie inside a wide gap, and make the real one narrower still.", "The ground state's values with spin–orbit coupling are our DFT code's without it, plus the changes that VASP finds in r²SCAN, since our DFT code can't add it with our PAW files that hold 4f electrons in the core."], "values": {"bulk_modulus_GPa": 52.8, "shear_modulus_GPa": 29.0, "young_modulus_GPa": 73.5, "poisson_ratio": 0.27, "elastically_stable": true, "elastic_constants_GPa": {"C11": 78.4, "C12": 26.5, "C13": 43.7, "C33": 103, "C44": 38.1, "C66": 24.5}, "density_g_per_cm3": 5.86, "hydrostatic_bulk_modulus_GPa": 51.3, "bulk_modulus_bounds_GPa": [51.3, 54.2], "shear_modulus_bounds_GPa": [28.1, 29.9], "universal_anisotropy_index": 0.38, "bulk_over_shear_modulus": 1.82, "young_moduli_along_x_y_z_GPa": [58.8, 58.8, 66.9], "linear_compressibilities_along_x_y_z_per_TPa": [8.49, 8.49, 2.49], "longitudinal_sound_speed_km_per_s": 3.95, "transverse_sound_speed_km_per_s": 2.22, "mean_sound_speed_km_per_s": 2.48, "debye_temperature_K": 294, "minimum_lattice_thermal_conductivity_W_per_m_K": 0.74}, "structure": {"origin_choice": 2, "cell": {"a": 6.291, "c": 9.58}, "sites": [["Tl", "2a", 0.25, 0.25, 0.25], ["Nd", "2b", 0.25, 0.25, 0.75], ["Mo", "4d", 0.25, 0.75, 0], ["O", "16k", 0.0569, 0.6341, 0.1107]], "relaxed_in": "r²SCAN", "starting_structure": "a calculated one from the Materials Project"}, "ground_state": {"method": "r²SCAN", "program": "our DFT code", "energy_above_hull_meV_per_atom": 0, "magnetic_order_without_4f_moments": "none"}, "run_times": {"this_property": ["Our DFT code, r²SCAN relaxation in a fixed cell for the elastic constants, 5 runs (24 atoms, 75 k-points): from 12 s (1 step) to 39 s (6 steps) on 16 vCPUs (AMD EPYC), summing to 2.2 min."]}}